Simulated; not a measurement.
{"formula": "YSc3Hf2N6", "space_group": "C2/m", "property": "plasma frequency and Fermi velocity", "method": {"name": "r²SCAN", "program": "The DFT code and BoltzTraP2 26.3.1", "known_error": "In our tests on 28 metals, its plasma frequencies missed the measured ones by 13% in the median and were mostly too high, most of all in the magnets Fe and FeSn, at 1.7 and 2.6 times the measured."}, "notes": ["BoltzTraP2 interpolated the bands from 1132 irreducible k-points. The sums over the Fermi surface are at 300 K, without spin–orbit coupling. The plasma frequency is Drude's, unscreened. All electrons are taken to have one mean free path λ, which isn't calculated. Correlations that make electrons heavier are left out."], "values": {"plasma_frequency_eV": 5.41, "rms_fermi_velocity_1e5_m_per_s": 8.57, "resistivity_times_mean_free_path_1e-16_ohm_m2": 14.8, "lowest_plasma_frequency_eV": 5.25, "highest_plasma_frequency_eV": 5.51, "resistivity_times_mean_free_path_along_best_axis_1e-16_ohm_m2": 14.0, "resistivity_times_mean_free_path_along_worst_axis_1e-16_ohm_m2": 16.0}, "structure": {"cell": {"a": 14.07, "b": 3.229, "c": 6.471, "beta": 102.94}, "sites": [["Y", "2a", 0, 0, 0], ["Sc", "2c", 0, 0, 0.5], ["Sc", "4i", 0.3329, 0, 0.1672], ["Hf", "4i", 0.3331, 0, 0.6651], ["N", "4i", 0.1688, 0, 0.5801], ["N", "4i", 0.1717, 0, 0.0934], ["N", "4i", 0.4963, 0, 0.7353]], "relaxed_in": "r²SCAN", "starting_structure": "a calculated one from the Alexandria database"}, "ground_state": {"method": "r²SCAN", "program": "dft", "energy_above_hull_meV_per_atom": 38, "magnetic_order": "none"}, "notes_on_the_results": {"notes": ["The plasma frequency is 5.51 eV at 31° from the normal to the ab plane, 5.48 along b and 5.25 at 9° from [10−1], with a root mean square of 5.41. On their own k-mesh, these sums have 0.18 states per eV and atom at the Fermi level.", "The resistivity times λ is 14.0 × 10⁻¹⁶ Ω m² along b, 14.6 at 21° from the normal to the ab plane and 16.0 at 2° from [10−1], with a harmonic mean of 14.8."]}, "run_times": {"this_property": ["r²SCAN single point with band energies, 5 runs (12 atoms, 288 k-points): from 10 s (bands at 168 k-points) to 35 s (bands at 1,132 k-points) on 16 vCPUs (AMD EPYC), summing to 94 s.", "BoltzTraP2, band interpolation and Boltzmann transport, 3 runs (12 atoms, 3 bands): from 8 s (168 irreducible k-points) to 12 s (1,132 irreducible k-points) on 4 vCPUs (AMD EPYC), summing to 29 s.", "Together these used 27 vCPU-minutes."]}}